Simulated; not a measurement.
{"formula": "HfZrPd4Zn2", "space_group": "P4/mmm", "property": "plasma frequency and Fermi velocity", "method": {"name": "r²SCAN", "program": "The DFT code and BoltzTraP2 26.3.1", "known_error": "In our tests on 28 metals, its plasma frequencies missed the measured ones by 13% in the median and were mostly too high, most of all in the magnets Fe and FeSn, at 1.7 and 2.6 times the measured."}, "notes": ["BoltzTraP2 interpolated the bands from 390 irreducible k-points. The sums over the Fermi surface are at 300 K, without spin–orbit coupling. The plasma frequency is Drude's, unscreened. All electrons are taken to have one mean free path λ, which isn't calculated. Correlations that make electrons heavier are left out."], "caution": "The crystal's structure or ground state is in some doubt; see the notes after the results.", "values": {"plasma_frequency_eV": 5.2, "rms_fermi_velocity_1e5_m_per_s": 5.59, "resistivity_times_mean_free_path_1e-16_ohm_m2": 10.6, "lowest_plasma_frequency_eV": 5.18, "highest_plasma_frequency_eV": 5.21, "resistivity_times_mean_free_path_along_best_axis_1e-16_ohm_m2": 10.5, "resistivity_times_mean_free_path_along_worst_axis_1e-16_ohm_m2": 10.7}, "structure": {"cell": {"a": 4.486, "c": 6.42}, "sites": [["Hf", "1a", 0, 0, 0], ["Zr", "1d", 0.5, 0.5, 0.5], ["Pd", "4i", 0, 0.5, 0.2469], ["Zn", "1b", 0, 0, 0.5], ["Zn", "1c", 0.5, 0.5, 0]], "relaxed_in": "r²SCAN", "starting_structure": "a calculated one from the Open Quantum Materials Database"}, "ground_state": {"method": "r²SCAN", "program": "dft", "energy_above_hull_meV_per_atom": 29, "magnetic_order": "none"}, "notes_on_the_results": {"notes": ["The plasma frequency is 5.21 eV in the ab plane and 5.18 along c, with a root mean square of 5.20. On their own k-mesh, these sums have 0.54 states per eV and atom at the Fermi level.", "The resistivity times λ is 10.5 × 10⁻¹⁶ Ω m² in the ab plane and 10.7 along c, with a harmonic mean of 10.6.", "The remaining notes are on the crystal's structure and ground state.", "Started from a learned potential's guess instead, DFT relaxes the crystal into another form, with space group P4/mmm and 15.90 Å³ per atom, which is 21 meV per atom lower, and which the energy above the hull doesn't count."]}, "run_times": {"this_property": ["r²SCAN single point with band energies, 2 runs (8 atoms, 360 k-points): 18 s (bands at 72 k-points) and 19 s (bands at 165 k-points) on 4 vCPUs (AMD EPYC).", "r²SCAN single point with band energies, 3 runs (8 atoms, 360 k-points): from 10 s (bands at 390 k-points) to 17 s (bands at 320 k-points) on 16 vCPUs (AMD EPYC), summing to 41 s.", "BoltzTraP2, band interpolation and Boltzmann transport, 3 runs (8 atoms, 8 bands): from 8 s (72 irreducible k-points) to 8 s (390 irreducible k-points) on 4 vCPUs (AMD EPYC), summing to 24 s.", "Together these used 15 vCPU-minutes."]}}